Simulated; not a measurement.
{"formula": "Tl3MnSb2S6", "space_group": "P-1", "property": "orbital make-up of the electronic states", "method": {"name": "r²SCAN, with Löwdin's projections of the states", "program": "our DFT code", "known_error": "In our tests on 61 crystals, our DFT code and VASP agreed within 0.05 eV on a centre and 1 point on a share nine times in ten, but another choice of orbitals often changes a share by 10 to 60% of itself, and typically moves a centre by 0.1 eV, or by 0.3 for an early metal's d and 0.7 for a metal's p."}, "notes": ["Our DFT code projects the states on free atoms' orbitals, made orthogonal by Löwdin's method, and our own script averages over energy, so counts and shares are approximate.", "A shell's centre is the mean energy of the middle 80% of its filled states, over all its element's atoms, and its marks are the means around their 10% and 90% points. Its count includes its share of the bonds, so a formally empty shell has one too.", "Energies are from the valence-band top, and states are counted down to −12 eV, or −17 for Tl 6s, Tl 6p, Sb 5s, Sb 5p and S 3p. A shell may have gaps between its marks, so its centre is a mean and needn't be a level. Weight in a distant band can pull a mark far out, and the centre too.", "The shares of the highest filled and the lowest empty state are means over any states that are degenerate with them. Those within 0.3 eV can differ, since a flatter band nearby can outweigh that state.", "The rest of the states lies in shells that aren't named, such as most elements' outer s, or in no orbital, as between the atoms. Most metals' empty p shells aren't projected on, so their neighbours' counts and shares take in part of that weight.", "These states are calculated without spin–orbit coupling, which would split Sb 5p and Tl 6p.", "The remaining notes are on the crystal's structure and ground state.", "r²SCAN can choose the wrong magnetic order, or give one to a crystal that really has none."], "caution": "The crystal's structure or ground state is in some doubt; see the notes after the results.", "values": {"filled_shells": {"Tl 6s": {"electrons_per_atom": 1.8, "centre_eV": -4.75, "lower_mark_eV": -6.5, "upper_mark_eV": -1.2}, "Tl 6p": {"electrons_per_atom": 1.0, "centre_eV": null, "lower_mark_eV": null, "upper_mark_eV": -1.0}, "Mn 3d": {"electrons_per_atom": 5.2, "centre_eV": -3.28, "lower_mark_eV": -4.5, "upper_mark_eV": -1.4}, "Sb 5s": {"electrons_per_atom": 1.8, "centre_eV": -8.3, "lower_mark_eV": -13.7, "upper_mark_eV": -1.1}, "Sb 5p": {"electrons_per_atom": 2.4, "centre_eV": null, "lower_mark_eV": null, "upper_mark_eV": -1.7}, "S 3p": {"electrons_per_atom": 4.7, "centre_eV": -2.76, "lower_mark_eV": -5.7, "upper_mark_eV": -0.8}}, "shares_within_0.3_eV_of_the_valence_band_top_percent": {"S 3p": 68, "Sb 5s": 9, "Tl 6s": 7, "Mn 3d": 6, "Sb 5p": 4, "Tl 6p": 4, "the rest": 2}, "shares_within_0.3_eV_of_the_conduction_band_bottom_percent": {"S 3p": 49, "Mn 3d": 29, "Tl 6p": 9, "Tl 6s": 3, "Sb 5p": 3, "Sb 5s": 1, "the rest": 6}, "shares_of_the_highest_filled_state_percent": {"S 3p": 72, "Mn 3d": 8, "Sb 5s": 7, "Tl 6s": 6, "Sb 5p": 3, "Tl 6p": 2, "the rest": 2}, "shares_of_the_lowest_empty_state_percent": {"S 3p": 44, "Mn 3d": 30, "Tl 6p": 11, "Sb 5p": 4, "Tl 6s": 2, "the rest": 8}}, "structure": {"cell": {"a": 6.644, "b": 6.917, "c": 7.76, "alpha": 101.69, "beta": 96.66, "gamma": 117.42}, "sites": [["Tl", "1a", 0, 0, 0], ["Tl", "2i", 0.3006, 0.6535, 0.0104], ["Mn", "1h", 0.5, 0.5, 0.5], ["Sb", "2i", 0.1721, 0.8383, 0.5206], ["S", "2i", 0.1294, 0.4003, 0.3287], ["S", "2i", 0.2797, 0.2311, 0.7198], ["S", "2i", 0.492, 0.1766, 0.298]], "relaxed_in": "r²SCAN", "starting_structure": "a calculated one from the Alexandria database"}, "ground_state": {"method": "r²SCAN", "program": "our DFT code", "energy_above_hull_meV_per_atom": 46, "magnetic_order": "antiferromagnetic"}, "notes_on_the_results": {"notes": ["Part of Tl 6p lies far down, among the s bands, which pull its lower mark down to −13.2 eV, and can pull its centre too, which comes out at −4.95 eV, so neither is given as a value.", "Part of Sb 5p lies far down, among the s bands, which pull its lower mark down to −12.3 eV, and can pull its centre too, which comes out at −4.57 eV, so neither is given as a value.", "The remaining notes are on the crystal's structure and ground state.", "The crystal's relaxation began in space group C2/m with 12 atoms in the primitive cell, and didn't keep that symmetry.", "Calculated moments can open a gap as narrow as this crystal's in one that is really a metal, as r²SCAN's do in TaSe₂, though a real gap may also be wider."]}, "run_times": {"this_property": ["Our DFT code, r²SCAN single point with density of states (24 atoms, 60 k-points, 360-point k-mesh for the density of states, spin-polarised): 3.5 min on 16 vCPUs (Intel Xeon)."]}}